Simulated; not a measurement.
{"formula": "Y4ScSe4", "space_group": "I4/m", "property": "magnetic ground state among collinear orders", "method": {"name": "r²SCAN", "program": "dft", "known_error": "On metals with no moment on V to Ni or in an f shell in our tests, it told rightly whether a magnet has a net moment or is an antiferromagnet in 4 of 7, gave moments to 7 of 18 that have no magnetic order, and made weak magnets' moments several times too large. Its competing phases and elements may have used any of our builds. Put on one zero, their energies agreed within 0.13 meV per atom in nine of ten, but about one magnetic run in fifty ended in another state."}, "notes": ["The moments are spins alone, and a site's is that within a sphere whose radius is about 0.4 of its atom's shortest bond."], "caution": "Some of these results are doubtful; see the notes after them.", "structure": {"cell": {"a": 8.813, "c": 5.739}, "sites": [["Y", "8h", 0.2127, 0.4048, 0], ["Sc", "2a", 0, 0, 0], ["Se", "8h", 0.0919, 0.7048, 0]], "relaxed_in": "r²SCAN", "starting_structure": "a calculated one from the Alexandria database"}, "values": {"magnetic_order": "antiferromagnetic", "kind_of_order_is_decided_in_this_method": true, "net_moment_μB_per_formula_unit": 0.0, "site_moments_μB": {"Y": [0.05, -0.05], "Sc": [0.3, -0.3]}, "list_of_orders": [{"order": "the ground state's order (spins opposed in half of the Sc–Sc pairs at 6.86 Å)", "energy_meV_per_magnetic_atom": -16.8}, {"order": "spins opposed in all of the Sc–Sc pairs at 6.86 Å", "energy_meV_per_magnetic_atom": -16.2}, {"order": "parallel spins", "energy_meV_per_magnetic_atom": 0}, {"order": "no moments", "energy_meV_per_magnetic_atom": 5.7}]}, "ground_state": {"method": "r²SCAN", "program": "dft", "energy_above_hull_meV_per_atom": 78}, "notes_on_the_results": {"notes": ["By their coarse meshes of k-points, the list's energies can be several meV off.", "Spins are parallel out to 5.74 Å, and opposed in half of the Sc–Sc pairs at 6.86 Å and in all at 8.81 Å. The spins form alternating (110) layers, 6.2 Å apart. DFT often gives a metal weak moments that the real one lacks, so this one's may not be real.", "This is the lowest state found from seven collinear starts. The list's distances and energies, per Sc, are from rougher runs with fewer k-points, on the structure relaxed from parallel spins. With the two compared states relaxed and with the full k-points, this state lies 6.2 meV per Sc below parallel spins."]}}